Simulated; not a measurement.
{"formula": "PdSbTe", "space_group": "P2_13", "property": "relaxed structure and formation energy", "method": {"name": "r²SCAN", "program": "dft", "known_error": "On compounds other than oxides and halides in our tests, it missed measured formation enthalpies by 0.06 eV per atom and volumes by 1.6% on average. Its competing phases and elements may have used any of our builds. Put on one zero, their energies agreed within 0.13 meV per atom in nine of ten, but about one magnetic run in fifty ended in another state."}, "notes": ["A learned potential took the relaxation's first steps, and DFT finished it. No distortion of lower symmetry was looked for, except any that an order of spins or orbitals brings, so the crystal may be unstable against one.", "The values with spin–orbit coupling rest on a further run, with no atom moved. All the others leave it out.", "The hull is built from a list of measured and predicted phases of these elements, in the same method. Most of those were relaxed by a learned potential and then loosely by DFT, which in a few left the potential's cell as it was.", "In our tests the cohesive energies of 22 transition metals missed by 0.4 eV per atom on average, and a compound carries its elements' errors in proportion.", "The states at the Fermi level are averaged over about 0.1 eV.", "The formation energy is relative to fcc Pd (ferromagnetic in r²SCAN, unlike the real metal; the moments lower that metal by about 10 meV per Pd atom), rhombohedral Sb and trigonal Te.", "Our list of phases has no other structure of this formula, so none was compared."], "values": {"formation_energy_eV_per_atom": -0.373, "energy_above_hull_meV_per_atom": 0, "cohesive_energy_eV_per_atom": 3.35, "band_gap_eV": 0.0, "states_at_fermi_level_per_eV_per_atom": 0.44, "unenhanced_sommerfeld_coefficient_mJ_per_K2_per_mol_of_atoms": 1.05, "density_g_per_cm3": 8.18, "volume_Å3_per_atom": 24.06, "magnetic_order": "none", "formation_energy_with_spin_orbit_eV_per_atom": -0.366, "band_gap_with_spin_orbit_eV": 0.0, "states_at_fermi_level_with_spin_orbit_per_eV_per_atom": 0.45, "dimensions_of_bonding": 3, "is_polar": false, "nearest_neighbours_Å": {"Pd–Sb": 2.71, "Pd–Te": 2.77}, "neighbours": {"Pd": "3 Sb at 2.71 Å and 3 Te at 2.77 Å", "Sb": "3 Pd at 2.71 Å and 1 Te at 2.88 Å [6 more Te at 3.69 to 3.70 Å]", "Te": "3 Pd at 2.77 Å and 1 Sb at 2.88 Å"}, "lowest_mixture_of_other_formulas": [{"formula": "Pd2SbTe2", "space_group": "P6_3/mmc", "share_of_atoms": 0.641, "formation_energy_eV_per_atom": -0.38, "structure_is_by_analogy": true}, {"formula": "PdSb2", "space_group": "Pa-3", "share_of_atoms": 0.231, "formation_energy_eV_per_atom": -0.344, "structure_is_from": "the Materials Project"}, {"formula": "Sb2Te3", "space_group": "R-3m", "share_of_atoms": 0.128, "formation_energy_eV_per_atom": -0.126, "structure_is_from": "the Materials Project"}], "energy_above_that_mixture_meV_per_atom": -34}, "measured": ["Measured at an unlisted temperature: a = 6.536 Å (Foecker and Jeitschko, Journal of Solid State Chemistry, 2001; COD 9012265). The relaxed volume is 3.4% larger. In the measured cell, the relaxed fractional coordinates put every atom within 0.08 Å of its measured place.", "Measured on PdSbTe (cobaltite type): band gap 0 eV (a metal, no gap).", "Measured: volume 23.27 Å³/atom (diffraction)."], "structure": {"cell": {"a": 6.61}, "sites": [["Pd", "4a", 0.2453, 0.2453, 0.2453], ["Sb", "4a", 0.6239, 0.6239, 0.6239], ["Te", "4a", 0.8753, 0.8753, 0.8753]], "relaxed_in": "r²SCAN", "before_relaxation": {"source": "a measured one from the Crystallography Open Database", "space_group": "P2_13", "cell": {"a": 6.536}, "sites": [["Pd", "4a", 0.252, 0.252, 0.252], ["Sb", "4a", 0.6229, 0.6229, 0.6229], ["Te", "4a", 0.8772, 0.8772, 0.8772]]}}, "notes_on_the_results": {"notes": ["Through its 3 Te, Pd shares corners with 6 Pd (Pd–Te–Pd 117°). That count leaves out Sb.", "The relaxed crystal is itself among the listed phases, one from the Materials Project, and the Materials Project or the COD lists a sample in its space group.", "No lower state came from starting with parallel spins."]}, "run_times": {"relaxation_and_ground_state": ["r²SCAN single point, 2 runs (12 atoms): 8 s (32 k-points, spin-polarised) and 22 s (108 k-points, light settings) on 4 vCPUs (Intel Xeon).", "r²SCAN single point (12 atoms, 108 k-points, spin-polarised, light settings): 3 s on one H100 GPU.", "r²SCAN single point, 2 runs (12 atoms): 11 s (108 k-points, spin-polarised, light settings) and 12 s (432 k-points) on 16 vCPUs (Intel Xeon).", "r²SCAN relaxation (12 atoms, 128 k-points, 5 steps): 50 s on 4 vCPUs (Intel Xeon Platinum 8259CL).", "r²SCAN single point with band energies (12 atoms, 250 k-points, bands at 58 k-points): 58 s on 4 vCPUs (Intel Xeon 6975P-C).", "r²SCAN single point with density of states (12 atoms, 54 k-points, 432-point k-mesh for the density of states): 22 s on 4 vCPUs (Intel Xeon 6975P-C).", "r²SCAN+SOC single point with density of states (12 atoms, 54 k-points, 432-point k-mesh for the density of states): 3 s on one H100 GPU.", "Together these used 17 vCPU-minutes and 6 s of an H100."]}}